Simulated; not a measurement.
{"formula": "C8H10BrNO", "space_group": "P-1", "property": "electric field gradients and quadrupole couplings", "method": {"name": "r²SCAN+rVV10", "program": "dft", "known_error": "In our tests on 74 crystals, 83 quadrupole couplings of various elements lay typically 10% from the measured ones, and within 25% four times in five, though small ones can be far off."}, "notes": ["The gradients are for atoms at rest. Vzz is the tensor's principal value of largest size. A coupling is the size of eQVzz/h, for the isotope's tabulated quadrupole moment Q (Stone, IAEA, INDC(NDS)-0833, 2021). A site's number counts its element's sites in the structure's order.", "Our tests had no ²H, and no ¹⁴N in a molecule. Where water or a CH₃, NH₃ or NH₄ group turns, a measured coupling is an average, and can be far smaller.", "The remaining notes are on the crystal's structure and ground state.", "In a crystal of molecules, the gap in r²SCAN+rVV10 was typically 35 to 45% narrower than by G₀W₀ in our tests."], "caution": "Some of these results are doubtful; see the notes after them.", "values": {"sites": {"C1": {"Vzz_1e21_V_per_m2": 3.63, "asymmetry": 0.1}, "C2": {"Vzz_1e21_V_per_m2": 3.36, "asymmetry": 0.22}, "C3": {"Vzz_1e21_V_per_m2": -3.18, "asymmetry": 0.55}, "C4": {"Vzz_1e21_V_per_m2": 2.33, "asymmetry": 0.39}, "C5": {"Vzz_1e21_V_per_m2": -0.81, "asymmetry": 0.89}, "C6": {"Vzz_1e21_V_per_m2": 3.08, "asymmetry": 0.05}, "C7": {"Vzz_1e21_V_per_m2": 3.27, "asymmetry": 0.22}, "C8": {"Vzz_1e21_V_per_m2": 5.44, "asymmetry": 0.25}, "H1": {"Vzz_1e21_V_per_m2": 2.72, "asymmetry": 0.03, "isotope": "2H", "quadrupole_coupling_size_MHz": 0.188, "highest_NQR_line_MHz": 0.142}, "H2": {"Vzz_1e21_V_per_m2": 2.38, "asymmetry": 0.03, "isotope": "2H", "quadrupole_coupling_size_MHz": 0.165, "highest_NQR_line_MHz": 0.125}, "H3": {"Vzz_1e21_V_per_m2": 2.73, "asymmetry": 0.06, "isotope": "2H", "quadrupole_coupling_size_MHz": 0.189, "highest_NQR_line_MHz": 0.145}, "H4": {"Vzz_1e21_V_per_m2": 2.79, "asymmetry": 0.06, "isotope": "2H", "quadrupole_coupling_size_MHz": 0.193, "highest_NQR_line_MHz": 0.147}, "H5": {"Vzz_1e21_V_per_m2": 2.75, "asymmetry": 0.04, "isotope": "2H", "quadrupole_coupling_size_MHz": 0.19, "highest_NQR_line_MHz": 0.144}, "H6": {"Vzz_1e21_V_per_m2": 2.72, "asymmetry": 0.02, "isotope": "2H", "quadrupole_coupling_size_MHz": 0.188, "highest_NQR_line_MHz": 0.142}, "H7": {"Vzz_1e21_V_per_m2": 2.46, "asymmetry": 0.03, "isotope": "2H", "quadrupole_coupling_size_MHz": 0.17, "highest_NQR_line_MHz": 0.129}, "H8": {"Vzz_1e21_V_per_m2": 2.84, "asymmetry": 0.04, "isotope": "2H", "quadrupole_coupling_size_MHz": 0.196, "highest_NQR_line_MHz": 0.15}, "H9": {"Vzz_1e21_V_per_m2": 2.73, "asymmetry": 0.04, "isotope": "2H", "quadrupole_coupling_size_MHz": 0.188, "highest_NQR_line_MHz": 0.143}, "H10": {"Vzz_1e21_V_per_m2": 2.8, "asymmetry": 0.05, "isotope": "2H", "quadrupole_coupling_size_MHz": 0.193, "highest_NQR_line_MHz": 0.147}, "O": {"Vzz_1e21_V_per_m2": -17.3, "asymmetry": 0.13, "isotope": "17O", "quadrupole_coupling_size_MHz": 10.7, "highest_NQR_line_MHz": 3.2}, "N": {"Vzz_1e21_V_per_m2": 2.42, "asymmetry": 0.08, "isotope": "14N", "quadrupole_coupling_size_MHz": 1.19, "highest_NQR_line_MHz": 0.92}, "Br": {"Vzz_1e21_V_per_m2": -4.57, "asymmetry": 0.63, "Vzz_axis": "at 84° to the line to its nearest atom, an H", "isotope": "79Br", "quadrupole_coupling_size_MHz": 34.1, "highest_NQR_line_MHz": 18.1}}}, "structure": {"cell": {"a": 5.027, "b": 9.127, "c": 9.268, "alpha": 77.19, "beta": 87, "gamma": 72.96}, "sites": [["C", "2i", 0.0803, 0.066, 0.2636], ["C", "2i", 0.0811, 0.8029, 0.3842], ["C", "2i", 0.1232, 0.1884, 0.7154], ["C", "2i", 0.1276, 0.9263, 0.8344], ["C", "2i", 0.1359, 0.6464, 0.9636], ["C", "2i", 0.1827, 0.9309, 0.3723], ["C", "2i", 0.2292, 0.0555, 0.8237], ["C", "2i", 0.2469, 0.7834, 0.9503], ["H", "2i", 0.0905, 0.3186, 0.0268], ["H", "2i", 0.0569, 0.4246, 0.7026], ["H", "2i", 0.1604, 0.1653, 0.2581], ["H", "2i", 0.1593, 0.6983, 0.47], ["H", "2i", 0.1823, 0.6023, 0.8618], ["H", "2i", 0.2333, 0.5548, 0.058], ["H", "2i", 0.3152, 0.3488, 0.5978], ["H", "2i", 0.3404, 0.9249, 0.4506], ["H", "2i", 0.3678, 0.31, 0.7845], ["H", "2i", 0.3892, 0.0507, 0.8996], ["O", "2i", 0.4346, 0.7793, 0.0324], ["N", "2i", 0.2262, 0.3248, 0.7019], ["Br", "2i", 0.3584, 0.3933, 0.3466]], "relaxed_in": "r²SCAN+rVV10", "starting_structure": "a measured one from the Crystallography Open Database"}, "ground_state": {"method": "r²SCAN+rVV10", "program": "dft", "energy_above_hull_meV_per_atom": 156, "magnetic_order": "none"}, "notes_on_the_results": {"notes": ["By Löwdin's projections, Br's p orbital along the axis of Vzz holds 1.94 electrons, and the two across it 1.87 each on average. These counts move charge from anions to cations, so they compare only between sites with like neighbours, and to about 0.03 electron. In our tests an imbalance of under 0.2 electron followed the gradient poorly.", "Where the asymmetry is near 1, Vzz's sign and axis say little.", "The remaining notes are on the crystal's structure and ground state.", "Its volume ends 6% smaller than in the measured structure from which it began. The calculation leaves out thermal and zero-point expansion."]}, "run_times": {"this_property": ["r²SCAN+rVV10 single point with electric field gradients (42 atoms, 108 k-points): 18 s on 16 vCPUs (AMD EPYC).", "r²SCAN+rVV10 single point (42 atoms, 108 k-points): 23 s on 16 vCPUs (AMD EPYC).", "Together these used 11 vCPU-minutes."]}}